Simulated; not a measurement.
{"formula": "BOS", "space_group": "P1", "property": "Seebeck coefficient against doping and temperature", "of": {"carriers": "electrons"}, "method": {"name": "Boltzmann equation at a constant relaxation time, on r²SCAN's bands with spin–orbit coupling and without rVV10", "program": "The DFT code and BoltzTraP2 26.3.1", "known_error": "In our only tests with gaps over 1 eV in r²SCAN, on three oxides and TiCoSb, whose gaps reach 2.2 eV, it fell short of all 14 measured coefficients, typically by a third."}, "notes": ["BoltzTraP2 interpolated the bands from 753 k-points that symmetry leaves distinct, and misses further points near the edges by about 2 meV.", "Each mass is that of one parabolic band with as many electrons and the same conductivity or Seebeck coefficient.", "While one sign of carrier conducts, the coefficient depends on how the relaxation time changes with energy, and not on its length. The second set of values has scattering in proportion to the density of states, which in doped crystals missed measurements by more, nearly always falling short, and sometimes had the wrong sign.", "The highest power factor is sought among the dopings of 10¹⁷ to 10²¹ per cm³ that give the coefficient the carriers' own sign, and leave the Fermi level within 0.5 eV of the gap.", "Doping only moves the Fermi level in the static crystal's bands, which is crude at 10²¹ per cm³. Phonon drag and polarons are left out, and whether the crystal can be so doped or so heated isn't calculated.", "The remaining notes are on the crystal's structure and ground state.", "The gap in r²SCAN+rVV10 is typically 20 to 30% too narrow, by our tests."], "caution": "Some of these results are doubtful; see the notes after them.", "structure": {"cell": {"a": 4.812, "b": 4.706, "c": 5.121, "alpha": 68.97, "beta": 62.82, "gamma": 60.17}, "sites": [["B", "1a", 0, 0, 0], ["B", "1a", 0.4786, 0.0149, 0.0119], ["O", "1a", 0.2384, 0.8828, 0.1325], ["O", "1a", 0.7378, 0.8992, 0.1175], ["S", "1a", 0.0418, 0.3158, 0.6628], ["S", "1a", 0.4351, 0.3567, 0.6954]], "relaxed_in": "r²SCAN+rVV10", "starting_structure": "a calculated one from the Alexandria database"}, "values": {"net_doping_per_cm3": [1e+18, 1e+19, 1e+20, 1e+21], "seebeck_coefficient_microvolt_per_K": {"300 K": [-683, -485, -287, -94], "600 K": [-734, -536, -337, -134], "900 K": [-755, -558, -360, -155]}, "seebeck_coefficient_with_scattering_by_density_of_states_microvolt_per_K": {"300 K": [-669, -472, -280, -117], "600 K": [-759, -560, -363, -169], "900 K": [-785, -594, -395, -193]}, "seebeck_coefficient_by_axis_microvolt_per_K": {"best conducting": {"300 K": [-684, -485, -288, -95], "600 K": [-734, -536, -337, -134], "900 K": [-756, -559, -360, -156]}, "second": {"300 K": [-628, -430, -231, -26], "600 K": [-667, -468, -269, -57], "900 K": [-594, -487, -288, -78]}, "third": {"300 K": [-647, -449, -252, -41], "600 K": [-682, -483, -284, -70], "900 K": [-320, -497, -301, -91]}}, "conductivity_over_relaxation_time_1e18_per_ohm_m_s": {"300 K": [0.07, 0.7, 7.0, 70], "600 K": [0.07, 0.7, 6.9, 69], "900 K": [0.069, 0.69, 6.8, 68]}, "conductivity_over_relaxation_time_by_axis_1e18_per_ohm_m_s": {"best conducting": {"300 K": [0.21, 2.1, 21, 210], "600 K": [0.21, 2.1, 21, 200], "900 K": [0.2, 2.0, 20, 200]}, "second": {"300 K": [0.0023, 0.023, 0.22, 1.2], "600 K": [0.0014, 0.014, 0.13, 0.84], "900 K": [0.001, 0.0098, 0.095, 0.66]}, "third": {"300 K": [0.00038, 0.0038, 0.036, 0.25], "600 K": [0.00026, 0.0026, 0.025, 0.18], "900 K": [0.00025, 0.002, 0.019, 0.15]}}, "undoped_seebeck_coefficient_microvolt_per_K": {"900 K": -474}, "undoped_seebeck_coefficient_with_scattering_by_density_of_states_microvolt_per_K": {"900 K": 83}, "undoped_seebeck_coefficient_by_axis_microvolt_per_K": {"best conducting": {"900 K": -714}, "second": {"900 K": 873}, "third": {"900 K": 788}}, "undoped_conductivity_over_relaxation_time_1e18_per_ohm_m_s": {"900 K": 0.0047}, "undoped_conductivity_over_relaxation_time_by_axis_1e18_per_ohm_m_s": {"best conducting": {"900 K": 0.012}, "second": {"900 K": 0.0016}, "third": {"900 K": 0.00057}}, "undoped_carriers_of_each_sign_per_cm3": {"900 K": 4.9e+16}, "fermi_level_above_the_conduction_band_bottom_eV": {"300 K": [-0.14, -0.08, -0.02, 0.08], "600 K": [-0.33, -0.21, -0.09, 0.07], "900 K": [-0.53, -0.35, -0.17, 0.05]}, "conductivity_mass_in_electron_masses": {"300 K": [0.4, 0.4, 0.4, 0.4], "600 K": [0.41, 0.41, 0.41, 0.41], "900 K": [0.41, 0.41, 0.41, 0.42]}, "seebeck_mass_in_electron_masses": {"300 K": [4.3, 4.3, 4.3, 3.4], "600 K": [3.2, 3.2, 3.2, 2.6], "900 K": [2.6, 2.6, 2.5, 2.1]}, "highest_power_factor_over_relaxation_time_1e10_W_per_m_K2_s": {"300 K": 81, "600 K": 130, "900 K": 170}, "doping_at_that_power_factor_per_cm3": {"300 K": 4e+20, "600 K": 6e+20, "900 K": 7e+20}, "seebeck_coefficient_at_that_power_factor_microvolt_per_K": {"300 K": -167, "600 K": -179, "900 K": -183}, "gap_of_these_bands_eV": 1.38}, "ground_state": {"method": "r²SCAN+rVV10", "program": "dft", "energy_above_hull_meV_per_atom": 86, "magnetic_order": "none"}, "notes_on_the_results": {"notes": ["The bands have a gap of 1.38 eV, against a gap of 1.38 eV without spin–orbit coupling.", "Within 0.3 eV of their bottom, the conduction bands have minima at the zone-boundary point k = (0.5, 0, 0.5) (one valley). Here k is in the reciprocal axes of the conventional cell. Valleys with a barrier of under 15 meV between them count as one.", "The undoped values hang on the gap, and the coefficient above all on the assumption that electrons and holes have the same relaxation time. At 900 K the two sets disagree even in its sign, so the bands alone don't settle it. At 900 K they hold only for a perfect crystal, since a real one's defects can outnumber so few carriers. At 300 and 600 K the gap is too wide for the sums to give them.", "The values without an axis are for grains of all orientations side by side. In so low a symmetry the axes are the conductivity's principal ones, which are found anew at each doping and temperature. It can conduct under 5% as well along the second and along the third as it does at best, so the coefficient there is of little use, and a few carriers of the other sign can set it."]}, "run_times": {"this_property": ["r²SCAN single point, 2 runs (6 atoms): 8 s (100 k-points) and 17 s (448 k-points) on 4 vCPUs (AMD EPYC).", "r²SCAN single point with band energies, 3 runs (6 atoms, 100 k-points): from 9 s (bands at 30 k-points) to 20 s (bands at 374 k-points) on 4 vCPUs (AMD EPYC), summing to 42 s.", "r²SCAN+SOC single point with band energies, 3 runs (6 atoms, 100 k-points): from 10 s (bands at 226 k-points) to 16 s (bands at 302 k-points) on 16 vCPUs, summing to 40 s.", "BoltzTraP2, band interpolation and Boltzmann transport (6 atoms, 4 bands, 753 irreducible k-points): 21 s on 4 vCPUs (AMD EPYC).", "BoltzTraP2, band interpolation and search for valleys (6 atoms, 4 bands, 753 irreducible k-points): 18 s on 4 vCPUs (AMD EPYC).", "Together these used 18 vCPU-minutes."]}}